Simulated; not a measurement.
{"material": "amorphous Ti₅₉Pb₄₁ oxide", "nominal_atomic_percent": {"O": 61.39, "Pb": 15.83, "Ti": 22.78}, "how_its_cells_were_made": "The learned potential PET-MAD-S 1.6 cooled 6 melts of about 101 atoms (starting temperature 3300 to 4000 K) at 72 to 87 K/ps, with its pressure corrected to DFT's, to 45% of their starting temperature, and then to 300 K in a few ps. VASP, in r²SCAN+rVV10 without spin, then relaxed each glass's atoms and volume at 0 K. Springs kept the hot anions from pairing. So fast a quench leaves more disorder than a real glass has, and the composition may really crystallise or unmix.", "cell": "Number 2 of 6. One cell's values scatter about the glass's.", "atoms_in_the_cell": {"O": 62, "Pb": 16, "Ti": 23}, "structure": {"method": "A learned potential's quench, last relaxed in r²SCAN+rVV10 by our DFT code.", "cubic_cell_side_angstrom": 11.32, "positions_angstrom": {"O": [[7.47, 2.72, 3.77], [5.73, 2.23, 1.34], [5.39, 6.37, 5.96], [7.89, 5.36, 7.76], [10.59, 5.52, 7.1], [7.09, 4.76, 2.2], [10.92, 2.36, 2.31], [3.19, 6.26, 4.12], [8.88, 7.63, 8.55], [0.8, 1.21, 5.52], [8.96, 9.59, 0.38], [1.91, 3.66, 3.4], [9.27, 5.27, 10.14], [10.79, 7.65, 10.74], [3.69, 0.5, 11.04], [6.63, 4.81, 10.25], [4.98, 3.99, 8.16], [5.87, 0.36, 4.0], [0.59, 9.32, 4.6], [3.51, 11.2, 5.35], [8.23, 0.11, 2.53], [10.83, 0.01, 0.95], [3.97, 5.65, 10.77], [1.67, 10.41, 10.53], [10.5, 9.5, 7.28], [2.67, 2.91, 9.25], [1.51, 6.89, 6.09], [1.11, 0.88, 8.19], [1.26, 5.88, 0.83], [4.68, 2.84, 4.11], [6.95, 0.03, 11.23], [9.12, 1.73, 11.3], [3.83, 8.27, 6.11], [5.57, 8.69, 4.09], [10.28, 7.54, 5.56], [1.89, 9.9, 6.86], [3.01, 5.75, 7.86], [0.97, 1.71, 10.65], [7.6, 7.31, 11.15], [9.91, 6.08, 1.38], [0.83, 5.26, 9.54], [3.84, 8.68, 8.9], [3.51, 0.05, 8.29], [7.92, 7.78, 2.53], [8.39, 0.16, 5.49], [10.56, 10.07, 9.85], [7.7, 7.95, 5.97], [3.3, 2.07, 6.52], [0.67, 7.66, 8.32], [4.45, 4.59, 2.31], [10.52, 8.65, 1.96], [3.56, 4.46, 5.8], [8.51, 5.37, 5.15], [6.01, 6.93, 8.96], [5.66, 9.73, 6.98], [3.61, 10.77, 2.27], [4.32, 8.94, 0.29], [1.58, 9.04, 1.23], [11.1, 3.74, 11.16], [6.03, 1.56, 6.38], [10.53, 2.88, 8.54], [1.28, 3.91, 7.4]], "Pb": [[10.33, 0.26, 8.18], [10.73, 3.35, 6.29], [5.86, 10.1, 2.28], [6.5, 4.37, 6.19], [5.98, 6.59, 1.63], [0.76, 7.19, 2.74], [5.56, 1.65, 10.55], [5.95, 9.03, 9.92], [3.02, 9.3, 4.08], [9.21, 9.14, 4.31], [7.16, 11.3, 7.38], [2.41, 7.43, 10.33], [8.45, 3.31, 9.47], [2.76, 4.14, 0.69], [1.38, 1.43, 3.32], [9.13, 4.45, 3.1]], "Ti": [[0.78, 3.33, 9.42], [7.59, 0.92, 4.05], [7.87, 6.33, 9.48], [3.23, 3.66, 7.56], [5.94, 3.35, 2.63], [8.97, 7.78, 1.12], [10.94, 5.67, 11.2], [2.31, 0.58, 9.74], [3.06, 10.16, 0.66], [3.74, 9.67, 7.48], [3.43, 6.4, 6.0], [0.98, 5.89, 7.67], [4.69, 1.35, 5.26], [8.56, 0.02, 0.7], [5.16, 5.38, 9.42], [10.46, 8.46, 8.96], [5.88, 8.18, 5.76], [10.85, 1.96, 0.58], [3.4, 4.42, 3.92], [11.18, 9.64, 0.41], [2.08, 0.54, 6.61], [8.95, 6.51, 6.44], [0.49, 8.6, 6.21]]}}, "density": {"method": "The volume that VASP's r²SCAN+rVV10 gave after the learned potential's quench.", "known_error": "It was 4% from the measured density (root mean square) in 45 oxide glasses and dense films.", "g_per_cm3": 6.19}, "thermal_conductivity": {"method": "Calculated by the harmonic theory of Allen and Feldman, in r²SCAN+rVV10 without spin, by our plane-wave PAW DFT code. That relaxed the cell's atoms again at its volume, to 0.003 eV/Å, and found its force constants by perturbation theory, at 500 eV and Γ. They were interpolated to 4×4×4 wavevectors, with the long-ranged forces of the Born charges. A mode's diffusivity sums its couplings to the others by the heat flux, and we gave that sum's delta function a Gaussian's standard deviation of 0.98 meV, which is four spacings of the lower half of the modes. The modes have Bose–Einstein statistics, and the structure is frozen at every temperature. Anharmonicity, the long free paths of sound waves, any electrons' heat and a film's interfaces are left out.", "known_error": "It usually reads low, and it failed its check on films. For about 55 bulk oxide glasses at room temperature, it gave a median 0.8 of the measured value, and 0.65 to 1.1 for eight in ten. About a quarter of those were measured as diffusivities, which we multiplied by our own heat capacities. For 19 oxide and nitride films the median was 0.8 too, but that range was 0.5 to 1.6, and it predicted the changes between one laboratory's films no better than assuming none. In–Zn and In–Ga–Zn oxides read 0.45 to 0.75, and no oxide of Hf or Zr could be checked. Other temperatures are nearly unchecked, and the cold values can be much lower still, as Si₃N₄'s was at 100 K.", "cautions": ["Some of these results are doubtful; see the notes after them."], "at_300_k_w_per_m_k": 0.654, "along_x_y_and_z_at_300_k_w_per_m_k": [0.708, 0.695, 0.557], "by_temperature_w_per_m_k": {"100 K": 0.311, "150 K": 0.441, "200 K": 0.537, "250 K": 0.605, "300 K": 0.654, "400 K": 0.714, "500 K": 0.748, "600 K": 0.768}, "notes_on_the_results": {"cautions": ["In this cell, some interpolated modes away from Γ are imaginary, and are left out."]}}, "dielectric_response": {"method": "Perturbation theory in r²SCAN+rVV10 by our DFT code, on a shifted 2×2×2 mesh, with the ions' part from the harmonic modes at Γ. One soft mode can dominate that part in a cell.", "known_error": "These weren't themselves checked against measurements. In 356 oxide cells both constants were a median 2% above those of a method in VASP, whose static constant erred by about 25% against measured oxides. That one was 1.6 to 1.8 times too high for five of nine films with much La or Zr, and only 0.4 to 0.6 of the four highest measured constants, those of Nb₂O₅, SrTa₂O₆, LaLuO₃ and a bismuth borate.", "electronic_dielectric_constant": 5.31, "static_dielectric_constant": 31.9, "mean_born_charges_e": {"O": -2.67, "Pb": 3.26, "Ti": 4.93}}, "run_times": ["r²SCAN+rVV10 relaxation, perturbation theory with a field and Allen–Feldman sums in our DFT code (101 atoms): 796 s on 16 vCPUs (AMD EPYC)."]}